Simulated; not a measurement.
{"formula": "Sc2VCo3", "space_group": "P6_3/mmc", "property": "optical response and colour of a metal", "method": {"name": "r²SCAN", "program": "dft", "known_error": "In our tests on 21 metals, its reflectance near 633 nm missed the measured one by 4 percentage points in the median, but by 19 to 28 in copper, TiN and AuAl₂, and in an earlier test by 38 in VN."}, "notes": ["The spectrum is that of independent particles, without local fields or spin–orbit coupling. The free electrons' damping isn't calculated, but taken as 0.1 eV. The transitions between bands are smeared by 0.1 eV, and their lifetimes, which would smooth peaks and dips, are left out.", "A reflectance is a flat surface's at normal incidence, and the colour is that of its mirror reflection in daylight. They and ε are means over polarisations. The film is free-standing and has that mean ε, and the sunlight is AM1.5G. The sphere is far smaller than the wavelength, and a value for a range is a mean over photon energy. The dip is the lowest clear local minimum from 390 to 750 nm, and its place is only rough.", "These are the figures of the magnetic order that is given, and can change much with that order. The plasma energy and colour can be far off if the moments are false.", "The lowest plasmon is taken as the first energy at which ε₁ rises through zero with an ε₂ under 2, or under 5 if that zero is sharp. The strongest peak of energy loss can lie far higher. Over 8 eV ε₁ often grazes zero, so the plasmon can be many eV wide, and another zero could have counted. Its energy hasn't been tested against measurement.", "The remaining notes are on the crystal's structure and ground state.", "r²SCAN puts the magnetic metals Cr, Fe and Co too low in energy beside many of their compounds, so one that has been made can seem unstable, most of all where that element is among its competing phases."], "caution": "The crystal's structure or ground state is in some doubt; see the notes after the results.", "values": {"unscreened_plasma_energy_of_free_electrons_eV": 2.61, "least_unscreened_plasma_energy_over_polarisations_eV": 2.4, "polarisation_of_plasmon_and_onset": "across c", "lowest_plasmon_eV": 10.38, "interband_onset_eV": null, "reflectance_percent": {"450 nm": 60, "550 nm": 57, "633 nm": 58, "650 nm": 58}, "permittivity_at_633_nm": {"ε1": 2.7, "ε2": 30}, "dip_in_reflectance": {"wavelength_nm": 740, "reflectance_percent": 56}, "interband_ε2": {"0.5 eV": 73, "0.75 eV": 44, "1 eV": 40, "1.25 eV": 35, "1.5 eV": 29, "2 eV": 29, "3 eV": 20, "5 eV": 7.6}, "colour_CIELAB": {"L*": 80, "a*": 3, "b*": -2, "C*": 3}, "sunlight_absorbed_by_an_opaque_piece_percent": 40, "daylight_through_a_10_nm_film_percent": 16, "width_of_hyperbolic_range_eV": 0.0, "absorption_of_a_small_sphere_in_water_um2_per_um3": {"400 to 700 nm": 10, "700 to 1350 nm": 4.2}, "mean_interband_ε2_from_800_to_2500_nm": 42}, "structure": {"cell": {"a": 5.041, "c": 7.51}, "sites": [["Sc", "4f", "1/3", "2/3", 0.0608], ["V", "2a", 0, 0, 0], ["Co", "6h", 0.8285, 0.657, 0.25]], "relaxed_in": "r²SCAN", "starting_structure": "a calculated one from the Alexandria database"}, "ground_state": {"method": "r²SCAN", "program": "dft", "energy_above_hull_meV_per_atom": 57, "magnetic_order": "antiferromagnetic", "kind_of_order_is_decided_in_this_method": false}, "notes_on_the_results": {"notes": ["The free electrons' plasma energy is 2.61 eV (2.7 across c and 2.4 along c). The plasmon is given for light polarised across c, where the crystal conducts best. That polarisation's ε₁ first rises through zero at 0.81 eV, but with an ε₂ of 39 that is too damped to count as a plasmon. The lowest zero that is sharp, or has little loss, is the plasmon at 10.38 eV.", "For light polarised across c, the ε₂ of the transitions between bands is already over 1 at 0.3 eV, the lowest energy that is looked at, so no onset is given. A clear window, in which it stays under 1 just above the plasmon, is looked for only where the plasmon lies under 5 eV.", "At 633 nm, depending on the polarisation, it reflects 60% across c and 55% along c, a contrast of 5 points.", "The absorption of a small sphere of it in water has no strong, clear peak between 0.5 and 5 eV, but rises to 65 μm² per μm³ by 5 eV. The sphere's plasmon needs ε₁ near −3.5 and a small ε₂.", "From 1.10 eV to 1.61 eV, ε₁ is negative for one polarisation and positive for another, and that is the widest of several such stretches. But to count as hyperbolic it has to be larger in size than ε₂ in both, and no such range is 0.05 eV wide. Within that stretch it comes nearest at 1.43 eV, where ε is 7.3 + 31i across c and −6.9 + 29i along c.", "The remaining notes are on the crystal's structure and ground state.", "The magnetic order is undecided, since the lowest states are too close to rank with confidence. DFT often gives a metal weak moments that the real one lacks, so this one's may not be real."]}, "run_times": {"this_property": ["r²SCAN single point with independent-particle optics (12 atoms, 700 k-points, 202 bands, k·p interpolation between the k-points, spin-polarised): 2.0 min on 16 vCPUs (AMD EPYC)."]}}